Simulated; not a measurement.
{"material": "TiSi₂ on Ga₂AsP(110)", "family": "semiconductors under one contact", "design": {"semiconductor": "Ga2AsP", "face": "(110)", "contact": "TiSi2"}, "name": "TiSi₂ on Ga₂AsP(110)", "semiconductor": "Ga2AsP", "semiconductor_face": "(110)", "contact": "TiSi2", "contact_structure": "C54", "contact_space_group": "Fddd", "spin": "none, so any magnetic order is left out", "terminating_element": null, "segregated_element": null, "method": "Periodic cells of alternating semiconductor and contact, each with two interfaces and its own orientation of the contact, which takes the strain. The learned potential PET-MAD chose each cell's endings and arrangement. Our DFT code then relaxed all but the semiconductor's middle in r²SCAN (PAW, 480 eV). A barrier joins r²SCAN's Fermi level to the bulk's HSE06 band edges through the electrostatic potential in that middle, with spin–orbit coupling in the valence edge. It and the interface energy are means of the cell's two interfaces. The interface energy is against the bulk semiconductor and the strained contact, whose strain energy is the learned potential's, at the chemical potentials given, which are in the middle of any range that is left free, and against the pure element for any added atoms. That with no reservoir has each cell at the potentials that favour it least, of those that the two crystals allow with the difference between the two mixed elements held as given. A relaxation has settled once its forces are under 0.12 eV/Å and the next step promises under 0.03 eV, or once they are under 0.35 eV/Å and two steps have gained under 0.03 eV.", "check_against_measurements": {"summary": "The calculated electron barriers were compared with 84 published values, for cleanly laid metals and a few silicides on 16 semiconductors, and their difference between two semiconductors under one contact was 0.42 eV off (root mean square), or 0.38 eV without two partly finished cases. Diamond, SiC, GaN and ZnO were then set aside, as their barriers had been 0.6 to 1.2 eV off in separate checks of changing the contact, and on the other eleven it was 0.30 eV off, against 0.58 eV for predicting none, with barriers that were 0.16 eV too low on average, and nearly 0.4 eV on ZnS, ZnTe and CdTe. The difference between two contacts on one III–V crystal was worse than predicting none, and so was that between two nitrides or other such compounds on Si or Ge. On Ge, counting a later comparison, six of the seven contacts that were calculated under 0.35 eV measure 0.49 to 0.60. The ordered alloys, InAs, GaSb, AlSb, AlP, BP, BAs, BeTe, CdSe, the polar faces of CdS, compound contacts on any of these but Si and Ge, hole barriers, interface energies and the effect of changing the face are unchecked.", "properties": {"electron barrier": {"bar": "missed, with an error in a change of 0.42 eV, against a bar of 0.40 and 1.50 for predicting no change, once two partly finished cases are counted", "least_change_taken_as_resolved": "0.45 eV"}}, "failed": {"a barrier's change between two contacts on one III–V crystal": "an error in a change of 0.22 eV, against a bar of 0.40 and 0.17 for predicting no change", "a barrier's change between two nitrides or other such compounds on Si or Ge": "an error in a change of 0.36 eV, against a bar of 0.40 and 0.26 for predicting no change"}}, "notes": ["arsenic's chemical potential is against its layers as r²SCAN relaxed them, which lie much further apart than in grey arsenic", "every interface is clean and at 0 K; the search lets the outer 3 to 4 Å of each crystal mix, which for a reactive metal can take up most or all of the contact, as that may be only 11 Å thick", "the search is short and can miss the lowest arrangement, and the barriers have no image lowering or band bending", "the k-mesh is shifted to leave out the zone's centre, so states at a band's very edge aren't sampled; a negative barrier means that the Fermi level lies in the band, and its size is rough", "VASP supplied the band edges' small steps from the k-mesh to the true extrema, and the spin–orbit shift", "the two mixed elements' chemical potentials differ as the energies of formation of GaAs and GaP do, or as nearly as the contact allows", "Ga₂AsP is an ordered crystal, which stands for the alloy with equal parts"], "caution": "Some of these results are doubtful; see the notes after them.", "electron_barrier_eV": 1.01, "hole_barrier_eV": 0.8, "hse06_band_gap_eV": 1.81, "interface_energy_J_per_m2": 1.1, "interface_energy_with_no_reservoir_J_per_m2": 1.78, "values_are": "means over the cells", "cells_without_a_result": 0, "barrier_standard_error_eV": 0.08, "barrier_standard_error_is": "from the 0.14 eV by which such a contact's cells usually scatter", "chemical_potentials_against_the_elements_eV": {"Ga": -0.44, "As": -0.44, "P": -0.59, "Ti": -0.79, "Si": -0.4}, "cells": [{"contact_face": "(111)", "contact_strains_percent": [2.3, -5.2], "area_angstrom2": 87.4, "formula": "As27Ga54P30Si48Ti33", "electron_barrier_eV": 1.07, "hole_barrier_eV": 0.74, "interface_energy_J_per_m2": 1.1, "rough_electron_barriers_at_the_semiconductors_upper_and_lower_faces_from_the_field_in_its_middle_eV": [0.94, 1.2], "k_mesh": [4, 4, 1], "largest_force_eV_per_angstrom": 0.095, "relaxation_settled": true, "thickest_mixed_layer_angstrom": 1.0, "contact_atoms": 81, "contact_atoms_over_3.6_angstrom_from_the_semiconductors": 42, "structure_from_the_learned_potential": {"lattice_angstrom": [[7.861, 5.561, 0.0], [-7.861, 5.561, 0.0], [0.428, 1.859, 39.701]], "species": ["Si", "Si", "Si", "Si", "Si", "Si", "Si", "Si", "Si", "Si", "Si", "Si", "Ti", "Ti", "Ti", "Ti", "Ti", "P", "Ti", "Ti", "Ti", "P", "As", "As", "Ga", "As", "Ga", "P", "Ga", "P", "P", "Ga", "Ga", "P", "Ga", "Ga", "Ga", "Ga", "As", "Ga", "As", "As", "As", "Ga", "P", "Ga", "P", "Ga", "P", "Ga", "P", "As", "Ga", "As", "Ga", "As", "Ga", "As", "Ga", "Ga", "P", "Ga", "P", "Ga", "P", "Ga", "P", "As", "Ga", "As", "Ga", "As", "Ga", "As", "Ga", "Ga", "P", "Ga", "P", "Ga", "P", "Ga", "P", "As", "Ga", "As", "Ga", "As", "Ga", "As", "Ga", "Ga", "P", "Ga", "P", "Ga", "P", "Ga", "P", "As", "As", "As", "As", "Ga", "Ga", "Ga", "Ga", "Ga", "Ga", "Ga", "Ga", "P", "P", "P", "P", "As", "Ga", "Ga", "As", "Ga", "As", "As", "Ga", "P", "Ga", "Ga", "Ti", "P", "P", "Ga", "P", "Ga", "Ti", "Ti", "Ti", "Ti", "Ti", "Ti", "Ti", "Ti", "Si", "Si", "Si", "Si", "Si", "Si", "Si", "Si", "Si", "Si", "Si", "Si", "Si", "Si", "Si", "Si", "Ti", "Ti", "Ti", "Ti", "Ti", "Ti", "Ti", "Ti", "Si", "Si", "Si", "Si", "Si", "Si", "Si", "Si", "Si", "Si", "Si", "Si", "Si", "Si", "Si", "Si", "Ti", "Ti", "Ti", "Ti", "Ti", "Ti", "Ti", "Ti", "Si", "Si", "Si", "Si"], "cartesian_positions_angstrom": [[-2.651, 5.788, -15.216], [-0.606, 9.969, -15.193], [3.288, 7.188, -15.132], [1.29, 3.044, -15.11], [5.611, 6.251, -14.981], [-0.351, 4.868, -14.96], [-4.254, 7.658, -14.945], [1.689, 9.01, -14.894], [2.916, 4.816, -14.072], [-3.031, 3.409, -14.018], [-1.041, 7.579, -14.002], [-6.97, 6.248, -13.944], [-4.636, 5.332, -13.678], [1.251, 6.655, -13.643], [5.257, 3.964, -13.64], [-0.73, 2.619, -13.564], [0.418, 9.442, -12.749], [-3.265, 7.126, -12.716], [-1.643, 5.332, -12.754], [4.464, 6.592, -12.724], [2.417, 2.602, -12.605], [6.84, 5.829, -12.557], [0.619, 4.44, -12.034], [2.418, 8.087, -11.714], [-2.897, 3.394, -11.348], [4.043, 4.24, -11.402], [-1.509, 8.714, -11.144], [-5.81, 6.921, -10.209], [-0.053, 11.279, -10.149], [5.816, 7.146, -9.802], [-1.883, 6.893, -9.71], [-3.843, 5.526, -9.984], [0.088, 5.551, -9.833], [1.987, 6.985, -9.665], [3.968, 5.736, -9.524], [1.991, 2.586, -8.056], [-1.893, 8.298, -7.765], [-2.002, 2.78, -7.772], [-0.034, 9.852, -7.996], [1.928, 8.42, -7.804], [0.051, 4.087, -7.894], [-3.933, 4.233, -7.871], [3.931, 4.084, -7.78], [-3.939, 5.634, -5.889], [1.956, 6.978, -5.9], [0.002, 0.046, -5.926], [-1.93, 6.917, -5.859], [0.042, 5.571, -5.924], [5.883, 6.936, -5.872], [3.904, 5.605, -5.877], [-5.9, 6.961, -5.946], [-3.93, 4.171, -3.931], [1.965, 8.293, -3.931], [0.0, 9.732, -3.931], [-1.965, 8.293, -3.931], [0.0, 4.171, -3.931], [-1.965, 2.732, -3.931], [3.93, 4.171, -3.931], [1.965, 2.732, -3.931], [-3.93, 5.61, -1.965], [1.965, 6.951, -1.965], [0.0, 0.049, -1.965], [-1.965, 6.951, -1.965], [0.0, 5.61, -1.965], [5.896, 6.951, -1.965], [3.93, 5.61, -1.965], [-5.896, 6.951, -1.965], [-3.93, 4.171, 0.0], [1.965, 8.293, 0.0], [0.0, 9.732, 0.0], [-1.965, 8.293, 0.0], [0.0, 4.171, 0.0], [-1.965, 2.732, 0.0], [3.93, 4.171, 0.0], [1.965, 2.732, 0.0], [-3.93, 5.61, 1.965], [1.965, 6.951, 1.965], [0.0, 0.049, 1.965], [-1.965, 6.951, 1.965], [0.0, 5.61, 1.965], [5.896, 6.951, 1.965], [3.93, 5.61, 1.965], [-5.896, 6.951, 1.965], [-3.93, 4.171, 3.931], [1.965, 8.293, 3.931], [0.0, 9.732, 3.931], [-1.965, 8.293, 3.931], [0.0, 4.171, 3.931], [-1.965, 2.732, 3.931], [3.93, 4.171, 3.931], [1.965, 2.732, 3.931], [-3.925, 5.604, 5.89], [1.955, 6.937, 5.881], [-0.018, 0.04, 5.907], [-1.962, 6.938, 5.884], [-0.008, 5.586, 5.917], [5.893, 6.967, 5.935], [3.934, 5.62, 5.872], [-5.905, 6.93, 5.877], [3.924, 4.142, 7.798], [-3.939, 4.181, 7.868], [-0.011, 9.722, 7.888], [-0.001, 4.152, 7.93], [1.962, 8.312, 7.804], [1.958, 2.718, 7.814], [-1.962, 8.281, 7.83], [-1.985, 2.735, 7.938], [3.896, 5.586, 9.731], [0.022, 5.677, 9.834], [-3.939, 5.586, 9.854], [0.009, 11.125, 9.891], [-5.936, 6.938, 9.762], [1.982, 6.995, 9.762], [-1.958, 6.937, 9.798], [5.882, 6.876, 9.904], [3.919, 4.003, 11.593], [-1.844, 8.357, 11.673], [1.862, 2.685, 11.714], [-3.892, 4.16, 11.824], [1.949, 8.25, 11.794], [0.065, 9.836, 11.977], [0.269, 4.628, 12.12], [5.464, 7.497, 12.162], [1.53, 6.356, 13.271], [3.935, 5.645, 13.337], [-1.791, 3.936, 13.525], [-3.737, 5.894, 13.7], [-5.887, 6.935, 13.653], [-2.049, 7.566, 13.87], [7.086, 5.396, 14.231], [3.189, 8.247, 14.736], [1.216, 3.889, 14.804], [1.706, 10.108, 14.816], [-0.389, 5.959, 14.814], [5.39, 7.24, 14.865], [3.675, 3.008, 14.858], [2.738, 5.816, 15.69], [0.809, 1.527, 15.825], [-3.133, 4.335, 15.861], [-1.133, 8.622, 15.857], [-0.826, 3.44, 16.098], [5.067, 4.939, 16.119], [1.192, 7.756, 16.149], [-4.613, 6.322, 16.163], [-1.57, 6.265, 17.043], [0.416, 10.435, 17.075], [2.403, 3.461, 17.073], [4.292, 7.643, 17.133], [6.605, 6.688, 17.272], [0.759, 5.349, 17.268], [-3.159, 8.111, 17.303], [-5.142, 3.972, 17.367], [-5.988, 6.65, 18.252], [-2.055, 3.878, 18.266], [-0.105, 8.067, 18.278], [3.815, 5.282, 18.243], [-3.593, 5.831, 18.606], [0.334, 3.057, 18.57], [2.267, 7.229, 18.606], [-1.653, 10.009, 18.599], [5.428, 7.13, 19.518], [1.492, 9.928, 19.54], [3.464, 2.969, 19.507], [-0.466, 5.742, 19.495], [-0.05, 0.76, 19.854], [-3.984, 3.528, 19.878], [-2.015, 7.702, 19.87], [1.91, 4.924, 19.868], [-4.819, 6.256, 20.808], [-0.889, 3.466, 20.792], [1.059, 7.644, 20.808], [4.988, 4.862, 20.806], [1.441, 2.554, 21.028], [-2.487, 5.328, 21.033], [-0.536, 9.509, 21.042], [3.396, 6.728, 21.038], [-3.345, 8.056, 21.966], [0.584, 5.266, 21.968], [2.561, 9.43, 21.983], [6.507, 6.662, 21.957], [-0.959, 7.219, 22.317], [2.958, 4.454, 22.338], [-2.916, 3.055, 22.33], [-6.837, 5.832, 22.326], [0.241, 2.972, 23.246], [-3.718, 5.741, 23.24], [-1.74, 9.921, 23.25], [2.178, 7.13, 23.25], [2.616, 2.14, 23.594], [-1.323, 4.915, 23.598], [0.646, 9.079, 23.582], [4.573, 6.304, 23.557]]}, "structure_relaxed_in_r2scan": {"lattice_angstrom": [[7.861, 5.561, 0.0], [-7.861, 5.561, 0.0], [0.44, 1.835, 39.726]], "species": ["Si", "Si", "Si", "Si", "Si", "Si", "Si", "Si", "Si", "Si", "Si", "Si", "Ti", "Ti", "Ti", "Ti", "Ti", "P", "Ti", "Ti", "Ti", "P", "As", "As", "Ga", "As", "Ga", "P", "Ga", "P", "P", "Ga", "Ga", "P", "Ga", "Ga", "Ga", "Ga", "As", "Ga", "As", "As", "As", "Ga", "P", "Ga", "P", "Ga", "P", "Ga", "P", "As", "Ga", "As", "Ga", "As", "Ga", "As", "Ga", "Ga", "P", "Ga", "P", "Ga", "P", "Ga", "P", "As", "Ga", "As", "Ga", "As", "Ga", "As", "Ga", "Ga", "P", "Ga", "P", "Ga", "P", "Ga", "P", "As", "Ga", "As", "Ga", "As", "Ga", "As", "Ga", "Ga", "P", "Ga", "P", "Ga", "P", "Ga", "P", "As", "As", "As", "As", "Ga", "Ga", "Ga", "Ga", "Ga", "Ga", "Ga", "Ga", "P", "P", "P", "P", "As", "Ga", "Ga", "As", "Ga", "As", "As", "Ga", "P", "Ga", "Ga", "Ti", "P", "P", "Ga", "P", "Ga", "Ti", "Ti", "Ti", "Ti", "Ti", "Ti", "Ti", "Ti", "Si", "Si", "Si", "Si", "Si", "Si", "Si", "Si", "Si", "Si", "Si", "Si", "Si", "Si", "Si", "Si", "Ti", "Ti", "Ti", "Ti", "Ti", "Ti", "Ti", "Ti", "Si", "Si", "Si", "Si", "Si", "Si", "Si", "Si", "Si", "Si", "Si", "Si", "Si", "Si", "Si", "Si", "Ti", "Ti", "Ti", "Ti", "Ti", "Ti", "Ti", "Ti", "Si", "Si", "Si", "Si"], "cartesian_positions_angstrom": [[-2.68, 5.775, -15.245], [-0.619, 9.96, -15.216], [3.288, 7.186, -15.141], [1.293, 3.047, -15.141], [5.63, 6.259, -14.97], [-0.354, 4.88, -14.982], [-4.239, 7.662, -14.949], [1.683, 8.993, -14.916], [2.939, 4.824, -14.101], [-3.028, 3.398, -14.011], [-1.025, 7.556, -14.04], [-6.963, 6.25, -13.891], [-4.64, 5.301, -13.707], [1.28, 6.628, -13.634], [5.277, 3.931, -13.619], [-0.711, 2.599, -13.597], [0.394, 9.426, -12.77], [-3.333, 7.114, -12.701], [-1.654, 5.348, -12.768], [4.441, 6.604, -12.704], [2.372, 2.632, -12.585], [6.836, 5.841, -12.572], [0.523, 4.371, -11.976], [2.35, 8.079, -11.684], [-2.921, 3.407, -11.363], [4.043, 4.254, -11.386], [-1.541, 8.684, -11.169], [-5.822, 6.919, -10.187], [-0.05, 11.239, -10.159], [5.825, 7.152, -9.81], [-1.881, 6.894, -9.688], [-3.841, 5.53, -9.976], [0.087, 5.557, -9.816], [1.983, 6.983, -9.636], [3.971, 5.76, -9.517], [1.996, 2.577, -8.054], [-1.896, 8.302, -7.764], [-1.995, 2.787, -7.784], [-0.035, 9.86, -7.985], [1.92, 8.424, -7.792], [0.062, 4.094, -7.877], [-3.936, 4.233, -7.863], [3.93, 4.09, -7.78], [-3.939, 5.641, -5.888], [1.958, 6.98, -5.893], [0.002, 0.058, -5.923], [-1.93, 6.925, -5.854], [0.04, 5.581, -5.918], [5.886, 6.947, -5.875], [3.911, 5.611, -5.878], [-5.898, 6.965, -5.935], [-3.93, 4.171, -3.931], [1.965, 8.293, -3.931], [0.0, 9.732, -3.931], [-1.965, 8.293, -3.931], [0.0, 4.171, -3.931], [-1.965, 2.732, -3.931], [3.93, 4.171, -3.931], [1.965, 2.732, -3.931], [-3.93, 5.61, -1.965], [1.965, 6.951, -1.965], [0.0, 0.049, -1.965], [-1.965, 6.951, -1.965], [0.0, 5.61, -1.965], [5.896, 6.951, -1.965], [3.93, 5.61, -1.965], [-5.896, 6.951, -1.965], [-3.93, 4.171, 0.0], [1.965, 8.293, 0.0], [0.0, 9.732, 0.0], [-1.965, 8.293, 0.0], [0.0, 4.171, 0.0], [-1.965, 2.732, 0.0], [3.93, 4.171, 0.0], [1.965, 2.732, 0.0], [-3.93, 5.61, 1.965], [1.965, 6.951, 1.965], [0.0, 0.049, 1.965], [-1.965, 6.951, 1.965], [0.0, 5.61, 1.965], [5.896, 6.951, 1.965], [3.93, 5.61, 1.965], [-5.896, 6.951, 1.965], [-3.93, 4.171, 3.931], [1.965, 8.293, 3.931], [0.0, 9.732, 3.931], [-1.965, 8.293, 3.931], [0.0, 4.171, 3.931], [-1.965, 2.732, 3.931], [3.93, 4.171, 3.931], [1.965, 2.732, 3.931], [-3.923, 5.609, 5.889], [1.959, 6.945, 5.88], [-0.019, 0.044, 5.91], [-1.958, 6.942, 5.881], [-0.005, 5.589, 5.921], [5.894, 6.972, 5.935], [3.936, 5.624, 5.874], [-5.906, 6.932, 5.87], [3.92, 4.144, 7.792], [-3.93, 4.191, 7.865], [-0.01, 9.733, 7.892], [-0.002, 4.155, 7.929], [1.964, 8.322, 7.804], [1.956, 2.72, 7.803], [-1.959, 8.288, 7.826], [-1.981, 2.731, 7.949], [3.888, 5.589, 9.728], [0.034, 5.685, 9.835], [-3.932, 5.622, 9.843], [0.01, 11.139, 9.9], [-5.933, 6.945, 9.743], [1.983, 7.007, 9.752], [-1.944, 6.954, 9.785], [5.876, 6.879, 9.913], [3.917, 4.011, 11.581], [-1.832, 8.381, 11.653], [1.853, 2.688, 11.698], [-3.9, 4.171, 11.793], [1.95, 8.271, 11.796], [0.079, 9.868, 12.016], [0.3, 4.644, 12.132], [5.479, 7.496, 12.18], [1.568, 6.38, 13.267], [3.952, 5.614, 13.35], [-1.783, 3.954, 13.511], [-3.741, 5.877, 13.698], [-5.872, 6.946, 13.646], [-2.071, 7.55, 13.814], [7.055, 5.411, 14.283], [3.148, 8.24, 14.722], [1.243, 3.885, 14.742], [1.68, 10.124, 14.753], [-0.385, 6.012, 14.811], [5.38, 7.279, 14.862], [3.718, 3.007, 14.843], [2.732, 5.853, 15.687], [0.818, 1.544, 15.829], [-3.13, 4.313, 15.858], [-1.182, 8.59, 15.833], [-0.798, 3.463, 16.095], [5.084, 4.954, 16.108], [1.166, 7.788, 16.145], [-4.605, 6.299, 16.175], [-1.592, 6.249, 17.03], [0.407, 10.432, 17.038], [2.398, 3.47, 17.056], [4.297, 7.651, 17.15], [6.618, 6.698, 17.285], [0.758, 5.359, 17.262], [-3.157, 8.12, 17.324], [-5.15, 3.971, 17.372], [-5.969, 6.641, 18.247], [-2.039, 3.876, 18.266], [-0.096, 8.052, 18.275], [3.84, 5.287, 18.248], [-3.583, 5.84, 18.61], [0.344, 3.046, 18.58], [2.274, 7.228, 18.603], [-1.642, 9.997, 18.587], [5.426, 7.136, 19.522], [1.483, 9.92, 19.537], [3.45, 2.966, 19.502], [-0.478, 5.743, 19.496], [-0.063, 0.744, 19.851], [-4.004, 3.516, 19.869], [-2.029, 7.695, 19.878], [1.897, 4.922, 19.872], [-4.824, 6.244, 20.804], [-0.89, 3.461, 20.793], [1.063, 7.63, 20.812], [4.992, 4.847, 20.795], [1.439, 2.544, 21.05], [-2.482, 5.321, 21.056], [-0.533, 9.499, 21.051], [3.4, 6.718, 21.053], [-3.332, 8.044, 21.982], [0.605, 5.262, 21.979], [2.582, 9.416, 21.987], [6.528, 6.652, 21.969], [-0.956, 7.201, 22.326], [2.968, 4.436, 22.349], [-2.899, 3.04, 22.352], [-6.828, 5.805, 22.33], [0.227, 2.968, 23.271], [-3.735, 5.715, 23.254], [-1.755, 9.891, 23.255], [2.183, 7.117, 23.266], [2.589, 2.119, 23.617], [-1.335, 4.911, 23.595], [0.628, 9.062, 23.569], [4.576, 6.284, 23.551]]}}, {"contact_face": "(111)", "contact_strains_percent": [3.5, -6.3], "area_angstrom2": 43.7, "formula": "As14Ga26P15Si24Ti16", "electron_barrier_eV": 1.01, "hole_barrier_eV": 0.79, "interface_energy_J_per_m2": 0.86, "rough_electron_barriers_at_the_semiconductors_upper_and_lower_faces_from_the_field_in_its_middle_eV": [1.21, 0.82], "k_mesh": [6, 4, 1], "largest_force_eV_per_angstrom": 0.089, "relaxation_settled": true, "thickest_mixed_layer_angstrom": 0.2, "contact_atoms": 40, "contact_atoms_over_3.6_angstrom_from_the_semiconductors": 23, "structure_from_the_learned_potential": {"lattice_angstrom": [[0.0, 5.561, 0.0], [-7.861, 0.0, 0.0], [3.155, 2.799, 39.668]], "species": ["Si", "Si", "Si", "Si", "Si", "Ti", "Ti", "Si", "Ti", "Ti", "P", "Ga", "P", "As", "Ga", "As", "Ga", "P", "Ga", "P", "Ga", "Ga", "Ga", "As", "As", "Ga", "P", "Ga", "P", "As", "Ga", "As", "Ga", "Ga", "P", "Ga", "P", "As", "Ga", "As", "Ga", "Ga", "P", "Ga", "P", "As", "Ga", "As", "Ga", "Ga", "P", "Ga", "P", "As", "As", "Ga", "Ga", "Ga", "P", "Ga", "P", "Ga", "As", "As", "Ti", "P", "Ti", "Ti", "Ti", "Si", "Si", "Si", "Si", "Si", "Si", "Si", "Si", "Ti", "Ti", "Ti", "Ti", "Si", "Si", "Si", "Si", "Si", "Si", "Si", "Si", "Ti", "Ti", "Ti", "Ti", "Si", "Si"], "cartesian_positions_angstrom": [[-6.699, 0.793, -17.01], [-2.695, 3.457, -16.967], [-0.44, 4.577, -16.78], [-4.411, 1.745, -16.631], [-5.095, 4.549, -15.837], [-2.65, 5.606, -15.617], [-6.768, 2.717, -15.462], [-1.272, 3.751, -14.619], [-7.399, 5.507, -14.517], [-3.673, 2.71, -14.403], [-1.362, 1.576, -14.076], [-4.21, 5.531, -13.628], [-5.831, 1.594, -13.5], [-7.816, 4.359, -12.018], [-1.808, 2.748, -11.836], [-3.935, 4.059, -11.716], [-6.015, 2.799, -11.538], [-1.935, 1.406, -9.876], [-0.013, 5.579, -9.885], [-5.91, 1.349, -9.723], [-3.896, 5.638, -9.814], [-1.955, 2.73, -7.872], [-5.892, 2.732, -7.806], [-0.0, 4.16, -7.897], [-3.917, 4.171, -7.865], [-3.922, 0.047, -5.887], [-5.894, 1.378, -5.876], [-0.004, 0.036, -5.905], [-1.962, 1.388, -5.912], [-3.93, 4.171, -3.931], [-5.896, 2.732, -3.931], [0.0, 4.171, -3.931], [-1.965, 2.732, -3.931], [-3.93, 0.049, -1.965], [-5.896, 1.39, -1.965], [0.0, 0.049, -1.965], [-1.965, 1.39, -1.965], [-3.93, 4.171, 0.0], [-5.896, 2.732, 0.0], [0.0, 4.171, 0.0], [-1.965, 2.732, 0.0], [-3.93, 0.049, 1.965], [-5.896, 1.39, 1.965], [0.0, 0.049, 1.965], [-1.965, 1.39, 1.965], [-3.93, 4.171, 3.931], [-5.896, 2.732, 3.931], [0.0, 4.171, 3.931], [-1.965, 2.732, 3.931], [-3.955, 0.035, 5.923], [-5.893, 1.404, 5.939], [0.02, 0.046, 5.882], [-1.974, 1.369, 5.855], [-7.841, 4.146, 7.817], [-3.959, 4.18, 7.933], [-1.993, 2.759, 7.761], [-5.88, 2.697, 7.979], [-7.744, 5.702, 9.671], [-1.998, 1.286, 9.613], [-4.067, 5.596, 9.939], [-5.896, 1.529, 10.091], [-1.911, 2.771, 11.365], [-7.777, 4.22, 11.565], [-4.387, 4.221, 12.212], [-6.202, 2.419, 12.786], [-0.582, 1.418, 12.919], [-2.077, 5.056, 12.992], [-6.904, 5.157, 13.828], [-2.89, 2.397, 13.842], [-4.537, 0.544, 13.98], [-0.611, 3.294, 14.346], [-5.26, 3.314, 15.027], [-1.293, 0.503, 15.181], [-2.978, 4.312, 15.444], [-6.85, 1.502, 15.454], [-7.587, 4.34, 16.381], [-3.672, 1.58, 16.269], [-1.329, 2.455, 16.741], [-5.249, 5.233, 16.66], [-5.967, 2.504, 17.576], [-2.047, 5.285, 17.605], [-7.566, 0.632, 17.984], [-3.625, 3.377, 17.961], [-0.428, 3.435, 18.878], [-4.363, 0.648, 18.826], [-5.998, 4.414, 19.173], [-2.073, 1.64, 19.219], [-6.728, 1.657, 20.076], [-2.805, 4.459, 20.074], [-0.467, 5.35, 20.488], [-4.386, 2.564, 20.449], [-5.095, 5.394, 21.301], [-1.17, 2.606, 21.377], [-6.693, 3.503, 21.638], [-2.76, 0.708, 21.738]]}, "structure_relaxed_in_r2scan": {"lattice_angstrom": [[0.0, 5.561, 0.0], [-7.861, 0.0, 0.0], [3.209, 2.804, 39.737]], "species": ["Si", "Si", "Si", "Si", "Si", "Ti", "Ti", "Si", "Ti", "Ti", "P", "Ga", "P", "As", "Ga", "As", "Ga", "P", "Ga", "P", "Ga", "Ga", "Ga", "As", "As", "Ga", "P", "Ga", "P", "As", "Ga", "As", "Ga", "Ga", "P", "Ga", "P", "As", "Ga", "As", "Ga", "Ga", "P", "Ga", "P", "As", "Ga", "As", "Ga", "Ga", "P", "Ga", "P", "As", "As", "Ga", "Ga", "Ga", "P", "Ga", "P", "Ga", "As", "As", "Ti", "P", "Ti", "Ti", "Ti", "Si", "Si", "Si", "Si", "Si", "Si", "Si", "Si", "Ti", "Ti", "Ti", "Ti", "Si", "Si", "Si", "Si", "Si", "Si", "Si", "Si", "Ti", "Ti", "Ti", "Ti", "Si", "Si"], "cartesian_positions_angstrom": [[-6.706, 0.775, -17.046], [-2.739, 3.482, -17.042], [-0.447, 4.558, -16.828], [-4.404, 1.738, -16.709], [-5.11, 4.546, -15.928], [-2.647, 5.63, -15.668], [-6.76, 2.706, -15.507], [-1.3, 3.704, -14.754], [-7.499, 5.516, -14.527], [-3.781, 2.735, -14.496], [-1.5, 1.604, -13.997], [-4.286, 5.497, -13.694], [-5.867, 1.579, -13.52], [-7.789, 4.373, -12.015], [-1.768, 2.766, -11.799], [-3.908, 4.088, -11.752], [-5.98, 2.799, -11.553], [-1.915, 1.406, -9.85], [0.016, 5.575, -9.882], [-5.893, 1.361, -9.718], [-3.886, 5.646, -9.827], [-1.947, 2.731, -7.859], [-5.88, 2.735, -7.8], [0.01, 4.163, -7.885], [-3.908, 4.175, -7.872], [-3.915, 0.045, -5.894], [-5.886, 1.379, -5.87], [0.004, 0.04, -5.906], [-1.956, 1.388, -5.9], [-3.93, 4.171, -3.931], [-5.896, 2.732, -3.931], [0.0, 4.171, -3.931], [-1.965, 2.732, -3.931], [-3.93, 0.049, -1.965], [-5.896, 1.39, -1.965], [0.0, 0.049, -1.965], [-1.965, 1.39, -1.965], [-3.93, 4.171, 0.0], [-5.896, 2.732, 0.0], [0.0, 4.171, 0.0], [-1.965, 2.732, 0.0], [-3.93, 0.049, 1.965], [-5.896, 1.39, 1.965], [0.0, 0.049, 1.965], [-1.965, 1.39, 1.965], [-3.93, 4.171, 3.931], [-5.896, 2.732, 3.931], [0.0, 4.171, 3.931], [-1.965, 2.732, 3.931], [-3.961, 0.051, 5.918], [-5.902, 1.41, 5.93], [0.011, 0.051, 5.885], [-1.979, 1.376, 5.854], [-7.86, 4.153, 7.823], [-3.974, 4.197, 7.924], [-2.018, 2.767, 7.761], [-5.888, 2.701, 7.967], [-7.782, 5.752, 9.656], [-2.039, 1.324, 9.623], [-4.087, 5.602, 9.954], [-5.911, 1.547, 10.067], [-1.878, 2.802, 11.374], [-7.796, 4.255, 11.543], [-4.367, 4.193, 12.197], [-6.218, 2.463, 12.753], [-0.59, 1.402, 12.912], [-2.051, 5.038, 13.002], [-6.88, 5.158, 13.798], [-2.866, 2.398, 13.862], [-4.527, 0.546, 13.916], [-0.577, 3.291, 14.325], [-5.284, 3.296, 15.03], [-1.316, 0.506, 15.191], [-2.962, 4.28, 15.463], [-6.85, 1.481, 15.451], [-7.563, 4.313, 16.405], [-3.653, 1.553, 16.305], [-1.31, 2.46, 16.712], [-5.232, 5.23, 16.633], [-5.961, 2.494, 17.581], [-2.035, 5.263, 17.63], [-7.57, 0.645, 17.969], [-3.631, 3.389, 17.937], [-0.416, 3.432, 18.878], [-4.359, 0.659, 18.818], [-5.965, 4.392, 19.2], [-2.037, 1.624, 19.216], [-6.7, 1.643, 20.081], [-2.778, 4.434, 20.094], [-0.444, 5.348, 20.487], [-4.36, 2.551, 20.476], [-5.088, 5.372, 21.35], [-1.176, 2.601, 21.384], [-6.679, 3.494, 21.651], [-2.754, 0.722, 21.7]]}}, {"contact_face": "(012)", "contact_strains_percent": [4.0, -5.1], "area_angstrom2": 87.4, "formula": "As28Ga52P27Si45Ti27", "electron_barrier_eV": 0.94, "hole_barrier_eV": 0.86, "interface_energy_J_per_m2": 1.33, "k_mesh": [4, 4, 1], "largest_force_eV_per_angstrom": 0.103, "relaxation_settled": true, "thickest_mixed_layer_angstrom": 1.4, "contact_atoms": 72, "contact_atoms_over_3.6_angstrom_from_the_semiconductors": 37, "structure_from_the_learned_potential": {"lattice_angstrom": [[7.861, 5.561, 0.0], [-7.861, 5.561, 0.0], [0.193, -3.073, 37.993]], "species": ["Si", "Si", "Ti", "Ti", "Si", "Si", "Si", "Si", "Ti", "Ti", "Si", "Si", "Si", "Si", "Ti", "Ti", "Si", "Si", "Si", "Ti", "Ti", "As", "Ga", "As", "Ga", "Ti", "As", "Ga", "As", "P", "P", "P", "Ga", "Ga", "Ga", "P", "Ga", "Ga", "Ga", "Ga", "Ga", "As", "As", "As", "As", "Ga", "P", "Ga", "P", "Ga", "P", "Ga", "P", "As", "Ga", "As", "Ga", "As", "Ga", "As", "Ga", "Ga", "P", "Ga", "P", "Ga", "P", "Ga", "P", "As", "Ga", "As", "Ga", "As", "Ga", "As", "Ga", "Ga", "P", "Ga", "P", "Ga", "P", "Ga", "P", "As", "Ga", "As", "Ga", "As", "Ga", "As", "Ga", "Ga", "P", "Ga", "P", "Ga", "P", "Ga", "P", "As", "As", "As", "As", "Ga", "Ga", "Ga", "Ga", "Ga", "P", "Ga", "P", "Ga", "P", "Ga", "P", "Ga", "Ga", "Ga", "As", "As", "As", "As", "Ga", "Si", "P", "P", "Si", "Ti", "Ti", "Ga", "Si", "P", "Ti", "Ti", "Si", "Si", "Si", "Ti", "Ti", "Si", "Si", "Si", "Si", "Ti", "Ti", "Si", "Si", "Si", "Si", "Ti", "Ti", "Si", "Si", "Si", "Si", "Ti", "Ti", "Si", "Si", "Si", "Si", "Ti", "Ti", "Si", "Si", "Si", "Si", "Ti", "Ti", "Si", "Si", "Si", "Si", "Ti", "Ti", "Si", "Si"], "cartesian_positions_angstrom": [[-3.707, 5.036, -16.103], [0.18, 2.239, -16.021], [0.684, 8.353, -15.742], [4.602, 5.548, -15.713], [-4.941, 7.385, -15.442], [-0.885, 4.579, -15.354], [-0.638, 10.559, -15.137], [3.364, 7.868, -15.048], [-2.124, 6.784, -14.714], [1.772, 4.067, -14.715], [-5.529, 4.608, -14.492], [-1.71, 1.831, -14.403], [-3.14, 9.082, -14.187], [0.679, 6.428, -14.074], [-3.015, 4.202, -13.856], [0.982, 1.198, -13.854], [-0.654, 8.651, -13.577], [3.396, 5.937, -13.547], [-4.252, 6.448, -13.316], [6.058, 5.375, -12.884], [2.131, 8.25, -12.741], [0.564, 3.288, -12.473], [-1.103, 5.722, -12.392], [0.548, 10.244, -12.07], [-1.844, 2.622, -11.971], [1.665, 5.475, -11.881], [4.042, 4.259, -11.68], [2.596, 2.244, -11.568], [-3.947, 4.105, -11.557], [1.96, 7.201, -10.111], [-2.054, 7.123, -9.926], [5.966, 6.953, -9.928], [-0.143, 5.805, -9.891], [0.06, 11.124, -9.806], [3.894, 5.761, -9.743], [-5.792, 6.827, -9.557], [-3.772, 5.583, -9.602], [-2.006, 8.271, -7.888], [1.946, 8.28, -7.912], [-1.891, 2.725, -7.868], [1.984, 2.804, -7.789], [0.015, 4.221, -7.979], [-0.025, 9.692, -7.872], [3.939, 4.239, -7.839], [-3.894, 4.067, -7.765], [-3.926, 5.609, -5.87], [1.947, 6.942, -5.929], [0.02, 0.032, -5.899], [-1.974, 6.954, -5.902], [-0.02, 5.589, -5.929], [5.929, 6.94, -5.907], [3.934, 5.636, -5.871], [-5.892, 6.957, -5.88], [-3.93, 4.171, -3.931], [1.965, 8.293, -3.931], [0.0, 9.732, -3.931], [-1.965, 8.293, -3.931], [0.0, 4.171, -3.931], [-1.965, 2.732, -3.931], [3.93, 4.171, -3.931], [1.965, 2.732, -3.931], [-3.93, 5.61, -1.965], [1.965, 6.951, -1.965], [0.0, 0.049, -1.965], [-1.965, 6.951, -1.965], [0.0, 5.61, -1.965], [5.896, 6.951, -1.965], [3.93, 5.61, -1.965], [-5.896, 6.951, -1.965], [-3.93, 4.171, 0.0], [1.965, 8.293, 0.0], [0.0, 9.732, 0.0], [-1.965, 8.293, 0.0], [0.0, 4.171, 0.0], [-1.965, 2.732, 0.0], [3.93, 4.171, 0.0], [1.965, 2.732, 0.0], [-3.93, 5.61, 1.965], [1.965, 6.951, 1.965], [0.0, 0.049, 1.965], [-1.965, 6.951, 1.965], [0.0, 5.61, 1.965], [5.896, 6.951, 1.965], [3.93, 5.61, 1.965], [-5.896, 6.951, 1.965], [-3.93, 4.171, 3.931], [1.965, 8.293, 3.931], [0.0, 9.732, 3.931], [-1.965, 8.293, 3.931], [0.0, 4.171, 3.931], [-1.965, 2.732, 3.931], [3.93, 4.171, 3.931], [1.965, 2.732, 3.931], [-3.928, 5.599, 5.907], [1.966, 6.943, 5.886], [-0.013, 0.024, 5.91], [-1.969, 6.948, 5.918], [-0.006, 5.608, 5.902], [5.894, 6.94, 5.875], [3.931, 5.602, 5.888], [-5.908, 6.925, 5.871], [3.926, 4.146, 7.848], [-0.012, 9.707, 7.902], [-0.009, 4.168, 7.891], [-3.924, 4.178, 7.904], [1.959, 2.727, 7.793], [-1.972, 2.728, 7.809], [1.966, 8.303, 7.823], [-1.971, 8.266, 7.906], [3.905, 5.588, 9.798], [5.887, 6.897, 9.718], [-0.022, 5.65, 9.842], [-5.913, 6.93, 9.725], [-0.009, 11.136, 9.881], [1.954, 6.953, 9.766], [-3.936, 5.607, 9.902], [-1.975, 6.993, 9.962], [-1.98, 2.794, 11.527], [1.918, 2.681, 11.666], [1.895, 8.277, 11.713], [3.924, 4.162, 11.772], [-0.082, 4.293, 11.923], [-3.951, 4.144, 11.938], [0.053, 9.884, 12.011], [-1.918, 8.322, 12.029], [-6.316, 6.124, 13.179], [5.684, 6.942, 13.448], [1.817, 6.697, 13.474], [3.782, 5.502, 13.788], [0.229, 2.648, 13.869], [-3.854, 5.791, 13.912], [-1.164, 5.107, 14.283], [-1.748, 7.495, 14.388], [2.654, 2.21, 14.551], [3.495, 8.174, 14.579], [-0.549, 10.908, 14.601], [1.778, 4.476, 15.114], [-5.785, 4.795, 15.251], [-1.733, 2.141, 15.496], [4.342, 3.81, 15.63], [0.638, 6.817, 15.646], [-3.026, 4.494, 15.978], [0.908, 1.638, 16.072], [-0.864, 8.914, 16.202], [3.29, 6.248, 16.268], [-0.244, 3.978, 16.548], [-4.213, 6.753, 16.587], [6.002, 5.696, 16.833], [2.204, 8.545, 16.873], [2.43, 3.477, 17.279], [-1.435, 6.225, 17.203], [-7.0, 5.203, 17.516], [-3.055, 2.493, 17.555], [-2.638, 8.566, 17.868], [1.336, 5.816, 17.88], [-0.358, 2.004, 18.162], [-4.308, 4.778, 18.137], [4.055, 5.314, 18.474], [0.127, 8.117, 18.437], [-5.413, 7.11, 18.802], [-1.434, 4.356, 18.794], [-1.141, 10.368, 19.085], [2.832, 7.594, 19.123], [-2.694, 6.6, 19.429], [1.236, 3.838, 19.475], [1.686, 9.954, 19.782], [5.632, 7.164, 19.777], [3.949, 3.345, 20.051], [0.025, 6.149, 20.01], [0.475, 1.123, 20.376], [-3.452, 3.92, 20.352], [-1.098, 8.498, 20.681], [2.853, 5.704, 20.704], [-4.683, 6.207, 21.039], [-0.748, 3.37, 21.044], [1.586, 7.979, 21.321], [5.541, 5.198, 21.342], [-1.857, 5.686, 21.64], [2.08, 2.953, 21.706]]}, "structure_relaxed_in_r2scan": {"lattice_angstrom": [[7.861, 5.561, 0.0], [-7.861, 5.561, 0.0], [0.178, -3.076, 38.028]], "species": ["Si", "Si", "Ti", "Ti", "Si", "Si", "Si", "Si", "Ti", "Ti", "Si", "Si", "Si", "Si", "Ti", "Ti", "Si", "Si", "Si", "Ti", "Ti", "As", "Ga", "As", "Ga", "Ti", "As", "Ga", "As", "P", "P", "P", "Ga", "Ga", "Ga", "P", "Ga", "Ga", "Ga", "Ga", "Ga", "As", "As", "As", "As", "Ga", "P", "Ga", "P", "Ga", "P", "Ga", "P", "As", "Ga", "As", "Ga", "As", "Ga", "As", "Ga", "Ga", "P", "Ga", "P", "Ga", "P", "Ga", "P", "As", "Ga", "As", "Ga", "As", "Ga", "As", "Ga", "Ga", "P", "Ga", "P", "Ga", "P", "Ga", "P", "As", "Ga", "As", "Ga", "As", "Ga", "As", "Ga", "Ga", "P", "Ga", "P", "Ga", "P", "Ga", "P", "As", "As", "As", "As", "Ga", "Ga", "Ga", "Ga", "Ga", "P", "Ga", "P", "Ga", "P", "Ga", "P", "Ga", "Ga", "Ga", "As", "As", "As", "As", "Ga", "Si", "P", "P", "Si", "Ti", "Ti", "Ga", "Si", "P", "Ti", "Ti", "Si", "Si", "Si", "Ti", "Ti", "Si", "Si", "Si", "Si", "Ti", "Ti", "Si", "Si", "Si", "Si", "Ti", "Ti", "Si", "Si", "Si", "Si", "Ti", "Ti", "Si", "Si", "Si", "Si", "Ti", "Ti", "Si", "Si", "Si", "Si", "Ti", "Ti", "Si", "Si", "Si", "Si", "Ti", "Ti", "Si", "Si"], "cartesian_positions_angstrom": [[-3.726, 5.007, -16.121], [0.189, 2.222, -16.025], [0.684, 8.336, -15.745], [4.627, 5.547, -15.718], [-4.923, 7.389, -15.413], [-0.874, 4.564, -15.348], [-0.623, 10.549, -15.169], [3.377, 7.854, -15.042], [-2.155, 6.778, -14.717], [1.747, 4.054, -14.69], [-5.538, 4.59, -14.523], [-1.702, 1.833, -14.437], [-3.155, 9.073, -14.232], [0.704, 6.413, -14.098], [-3.006, 4.184, -13.845], [0.986, 1.173, -13.85], [-0.678, 8.654, -13.604], [3.383, 5.917, -13.58], [-4.265, 6.344, -13.248], [6.039, 5.364, -12.955], [2.141, 8.249, -12.751], [0.572, 3.278, -12.462], [-1.119, 5.819, -12.354], [0.48, 10.18, -12.055], [-1.794, 2.63, -11.991], [1.7, 5.476, -11.884], [4.067, 4.237, -11.64], [2.615, 2.248, -11.576], [-3.951, 4.148, -11.543], [1.966, 7.194, -10.096], [-2.041, 7.119, -9.915], [5.953, 6.986, -9.919], [-0.114, 5.816, -9.875], [0.042, 11.138, -9.822], [3.894, 5.774, -9.744], [-5.802, 6.837, -9.56], [-3.782, 5.602, -9.581], [-2.008, 8.291, -7.887], [1.939, 8.28, -7.909], [-1.895, 2.734, -7.873], [1.972, 2.801, -7.791], [0.013, 4.231, -7.965], [-0.026, 9.707, -7.869], [3.929, 4.248, -7.839], [-3.9, 4.07, -7.754], [-3.927, 5.613, -5.871], [1.947, 6.95, -5.918], [0.016, 0.038, -5.899], [-1.976, 6.962, -5.901], [-0.016, 5.599, -5.927], [5.928, 6.946, -5.905], [3.933, 5.642, -5.872], [-5.892, 6.961, -5.872], [-3.93, 4.171, -3.931], [1.965, 8.293, -3.931], [0.0, 9.732, -3.931], [-1.965, 8.293, -3.931], [0.0, 4.171, -3.931], [-1.965, 2.732, -3.931], [3.93, 4.171, -3.931], [1.965, 2.732, -3.931], [-3.93, 5.61, -1.965], [1.965, 6.951, -1.965], [0.0, 0.049, -1.965], [-1.965, 6.951, -1.965], [0.0, 5.61, -1.965], [5.896, 6.951, -1.965], [3.93, 5.61, -1.965], [-5.896, 6.951, -1.965], [-3.93, 4.171, 0.0], [1.965, 8.293, 0.0], [0.0, 9.732, 0.0], [-1.965, 8.293, 0.0], [0.0, 4.171, 0.0], [-1.965, 2.732, 0.0], [3.93, 4.171, 0.0], [1.965, 2.732, 0.0], [-3.93, 5.61, 1.965], [1.965, 6.951, 1.965], [0.0, 0.049, 1.965], [-1.965, 6.951, 1.965], [0.0, 5.61, 1.965], [5.896, 6.951, 1.965], [3.93, 5.61, 1.965], [-5.896, 6.951, 1.965], [-3.93, 4.171, 3.931], [1.965, 8.293, 3.931], [0.0, 9.732, 3.931], [-1.965, 8.293, 3.931], [0.0, 4.171, 3.931], [-1.965, 2.732, 3.931], [3.93, 4.171, 3.931], [1.965, 2.732, 3.931], [-3.926, 5.606, 5.908], [1.967, 6.948, 5.879], [-0.008, 0.032, 5.911], [-1.966, 6.955, 5.912], [-0.006, 5.61, 5.907], [5.897, 6.947, 5.869], [3.933, 5.61, 5.884], [-5.905, 6.937, 5.866], [3.929, 4.16, 7.828], [-0.005, 9.717, 7.887], [-0.011, 4.177, 7.888], [-3.922, 4.184, 7.892], [1.962, 2.742, 7.791], [-1.969, 2.73, 7.812], [1.968, 8.304, 7.823], [-1.969, 8.275, 7.906], [3.903, 5.59, 9.786], [5.893, 6.892, 9.711], [-0.026, 5.664, 9.836], [-5.907, 6.953, 9.714], [0.015, 11.142, 9.87], [1.958, 6.956, 9.761], [-3.934, 5.623, 9.889], [-1.974, 7.008, 9.942], [-1.997, 2.778, 11.533], [1.892, 2.678, 11.671], [1.908, 8.277, 11.715], [3.906, 4.165, 11.754], [-0.106, 4.29, 11.92], [-3.945, 4.173, 11.906], [0.062, 9.888, 11.99], [-1.921, 8.319, 12.033], [-6.293, 6.116, 13.144], [5.678, 6.924, 13.44], [1.818, 6.669, 13.48], [3.802, 5.509, 13.776], [0.23, 2.626, 13.891], [-3.866, 5.77, 13.932], [-1.121, 5.129, 14.285], [-1.736, 7.489, 14.367], [2.638, 2.186, 14.564], [3.523, 8.139, 14.605], [-0.518, 10.941, 14.62], [1.785, 4.476, 15.126], [-5.787, 4.795, 15.269], [-1.722, 2.134, 15.49], [4.328, 3.798, 15.641], [0.641, 6.83, 15.645], [-2.994, 4.517, 15.968], [0.911, 1.642, 16.094], [-0.881, 8.923, 16.201], [3.302, 6.247, 16.264], [-0.246, 3.984, 16.559], [-4.226, 6.749, 16.607], [5.976, 5.701, 16.824], [2.2, 8.542, 16.873], [2.406, 3.492, 17.305], [-1.455, 6.237, 17.187], [-7.018, 5.194, 17.51], [-3.051, 2.512, 17.56], [-2.625, 8.561, 17.87], [1.354, 5.805, 17.887], [-0.361, 2.011, 18.181], [-4.273, 4.788, 18.157], [4.051, 5.309, 18.482], [0.139, 8.112, 18.452], [-5.432, 7.114, 18.819], [-1.44, 4.368, 18.814], [-1.148, 10.382, 19.092], [2.828, 7.593, 19.12], [-2.704, 6.605, 19.445], [1.227, 3.84, 19.516], [1.689, 9.945, 19.781], [5.63, 7.165, 19.785], [3.934, 3.339, 20.073], [0.023, 6.14, 20.024], [0.46, 1.106, 20.4], [-3.451, 3.909, 20.386], [-1.1, 8.494, 20.686], [2.843, 5.692, 20.728], [-4.689, 6.192, 21.058], [-0.772, 3.358, 21.056], [1.588, 7.978, 21.334], [5.517, 5.195, 21.354], [-1.843, 5.683, 21.646], [2.07, 2.932, 21.725]]}}], "notes_on_the_results": {"notes": ["in cell 2 the two interfaces together are rich in the semiconductor's anions, as the search could choose among a face's endings and add atoms; a real contact with fewer to draw on could have another barrier", "the search could add or remove atoms at the chemical potentials given, as if from a reservoir, and the interface energy includes what that gained; had the two crystals been their only source, with pure elements left over or the alloy's proportions shifted, the same cells would give 1.78 J/m², or less if those elements reacted in turn"]}, "run_times": ["structure search with the learned potential PET-MAD, 7 runs (95 to 216 atoms): 498 to 1,480 s each on 16 vCPUs (AMD EPYC).", "r²SCAN relaxation in our DFT code, 3 runs (95 to 192 atoms): 108 to 231 s each on 16 vCPUs (AMD EPYC).", "r²SCAN single point in our DFT code (192 atoms): 809 s on 60 vCPUs (Intel Xeon).", "r²SCAN single point in our DFT code (95 atoms): 110 s on 16 vCPUs (AMD EPYC).", "r²SCAN single point in our DFT code (179 atoms): 143 s on 60 vCPUs (Intel Xeon)."]}